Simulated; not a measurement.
{"formula": "Cs2NaCrH6", "space_group": "P-3m1", "property": "band gap and magnetic moments under pressure", "method": {"name": "r²SCAN, from cells of slightly less and more volume with the shape and atoms relaxed, at 0 K", "program": "dft", "known_error": "In our tests of r²SCAN on nine mostly stiff crystals without moments, the gap's dE/d ln V was on average 1.0 eV from the measured one and its dE/dP 7 meV per GPa, though a soft crystal's error per GPa can be many times that, and those tests say nothing of a magnet's slopes."}, "notes": ["The remaining notes are on the crystal's structure and ground state.", "r²SCAN can choose the wrong magnetic order, or give one to a crystal that really has none."], "caution": "The crystal's structure or ground state is in some doubt; see the notes after the results.", "values": {"gap_slope_with_pressure_meV_per_GPa": 96.6, "gap_slope_with_log_volume_eV": -1.11, "least_direct_gap_slope_with_log_volume_eV": -1.14, "log_moment_slope_with_log_volume": 0.03, "hydrostatic_bulk_modulus_GPa": 11.5}, "structure": {"cell": {"a": 6.353, "c": 5.611}, "sites": [["Cs", "2d", "1/3", "2/3", 0.2923], ["Na", "1a", 0, 0, 0], ["Cr", "1b", 0, 0, 0.5], ["H", "6i", 0.1294, 0.8706, 0.6837]], "relaxed_in": "r²SCAN", "starting_structure": "a calculated one from the Alexandria database"}, "ground_state": {"method": "r²SCAN", "program": "dft", "energy_above_hull_meV_per_atom": 0, "band_gap_eV": 3.26, "magnetic_order": "antiferromagnetic"}, "notes_on_the_results": {"notes": ["With 2% less and more volume (steps of 0.02 in ln V), and the shape and atoms relaxed, in the same magnetic order, the pressure changes by +0.24 and −0.22 GPa, which is a bulk modulus of 11.5 GPa. Each 1% of volume changes a by 0.34% and c by 0.31%.", "The r²SCAN gap changes by +22 meV when squeezed and by −22 meV when stretched, so dE/d ln V is −1.11 eV and dE/dP is 96.6 meV per GPa.", "The least direct gap changes by +23 meV when squeezed and by −22 meV when stretched, so its dE/d ln V is −1.14 eV and its dE/dP is 98.7 meV per GPa.", "The integral of the spin density's size, which is 0.36 μB per atom, changes by −0.07% when squeezed and by +0.07% when stretched, so d ln m/d ln V is 0.03.", "The remaining notes are on the crystal's structure and ground state.", "Without a U, the gap in r²SCAN of a compound with moments on an open d shell can be several times too narrow."]}, "run_times": {"this_property": ["r²SCAN relaxation in a fixed cell, 7 runs (20 atoms, 96 k-points, spin-polarised): from 10 s to 24 s (both of those: 3 steps) on 16 vCPUs, summing to 1.8 min.", "r²SCAN single point with band energies, 3 runs (20 atoms, 96 k-points, bands at 50 k-points, spin-polarised): 9 to 11 s each on 16 vCPUs (AMD EPYC), summing to 30 s.", "Together these used 37 vCPU-minutes."]}}